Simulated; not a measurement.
{"formula": "Mg4Pd15Zn", "space_group": "P4/mmm", "property": "relaxed structure and formation energy", "method": {"name": "r²SCAN", "program": "dft", "known_error": "On alloys and other crystals with few anions or none in our tests, it missed measured formation enthalpies by 0.05 eV per atom and volumes by 1.5% on average. Its competing phases and elements may have used any of our builds. Put on one zero, their energies agreed within 0.13 meV per atom in nine of ten, but about one magnetic run in fifty ended in another state."}, "notes": ["A learned potential took the relaxation's first steps, and DFT finished it. No distortion of lower symmetry was looked for, except any that an order of spins or orbitals brings, so the crystal may be unstable against one.", "The hull is built from a list of measured and predicted phases of these elements, in the same method. Most of those were relaxed by a learned potential and then loosely by DFT, which in a few left the potential's cell as it was.", "In our tests the cohesive energies of 22 transition metals missed by 0.4 eV per atom on average, and a compound carries its elements' errors in proportion.", "The states at the Fermi level are averaged over about 0.1 eV.", "A label such as Mg1 counts that element's sites, in the structure's order.", "The formation energy is relative to hcp Mg, fcc Pd (ferromagnetic in r²SCAN, unlike the real metal; the moments lower that metal by about 10 meV per Pd atom) and hcp Zn.", "Our list of phases has no other structure of this formula, so none was compared."], "values": {"formation_energy_eV_per_atom": -0.432, "energy_above_hull_meV_per_atom": 19, "cohesive_energy_eV_per_atom": 3.92, "band_gap_eV": 0.0, "states_at_fermi_level_per_eV_per_atom": 0.93, "unenhanced_sommerfeld_coefficient_mJ_per_K2_per_mol_of_atoms": 2.19, "density_g_per_cm3": 9.69, "volume_Å3_per_atom": 15.06, "magnetic_order": "none", "dimensions_of_bonding": 3, "is_polar": false, "nearest_neighbours_Å": {"Pd–Pd": 2.72, "Pd–Zn": 2.72, "Mg–Pd": 2.77}, "neighbours": {"Mg1 and Mg2": "12 Pd at 2.77 to 2.79 Å [cuboctahedron]", "Pd1": "8 Pd at 2.72 Å and 4 Zn at 2.77 Å [cuboctahedron]", "Pd2, Pd3, Pd4 and Pd6": "8 Pd at 2.77 to 2.79 Å and 4 Mg at 2.77 to 2.79 Å [cuboctahedron]", "Pd5": "8 Pd (2 at 2.72, 4 at 2.77 and 2 at 2.79 Å), 2 Zn at 2.72 Å and 2 Mg at 2.78 Å [cuboctahedron]", "Zn": "12 Pd (8 at 2.72 and 4 at 2.77 Å) [cuboctahedron]"}, "shortest_distances_of_other_pairs_Å": {"Mg–Zn": 3.86, "Mg–Mg": 3.92, "Zn–Zn": 3.92}, "lowest_mixture_of_other_formulas": [{"formula": "MgPd3", "space_group": "I4/mmm", "share_of_atoms": 0.7, "formation_energy_eV_per_atom": -0.471, "structure_is_from": "the Materials Project"}, {"formula": "MgPd5", "space_group": "Cmmm", "share_of_atoms": 0.15, "formation_energy_eV_per_atom": -0.334, "structure_is_from": "Alexandria"}, {"formula": "Pd2Zn", "space_group": "Pnma", "share_of_atoms": 0.15, "formation_energy_eV_per_atom": -0.48, "structure_is_from": "the Materials Project"}], "energy_above_that_mixture_meV_per_atom": 19}, "structure": {"cell": {"a": 3.922, "c": 19.587}, "sites": [["Mg", "2g", 0, 0, 0.1971], ["Mg", "2g", 0, 0, 0.3992], ["Pd", "1c", 0.5, 0.5, 0], ["Pd", "2e", 0, 0.5, 0.5], ["Pd", "2h", 0.5, 0.5, 0.198], ["Pd", "2h", 0.5, 0.5, 0.3991], ["Pd", "4i", 0, 0.5, 0.0966], ["Pd", "4i", 0, 0.5, 0.2984], ["Zn", "1a", 0, 0, 0]], "relaxed_in": "r²SCAN", "before_relaxation": {"source": "a calculated one from the Alexandria database", "space_group": "P4/mmm", "cell": {"a": 3.966, "c": 19.832}, "sites": [["Mg", "2g", 0, 0, 0.1978], ["Mg", "2g", 0, 0, 0.3992], ["Pd", "1c", 0.5, 0.5, 0], ["Pd", "2e", 0, 0.5, 0.5], ["Pd", "2h", 0.5, 0.5, 0.1982], ["Pd", "2h", 0.5, 0.5, 0.3993], ["Pd", "4i", 0, 0.5, 0.0971], ["Pd", "4i", 0, 0.5, 0.2986], ["Zn", "1a", 0, 0, 0]]}}, "notes_on_the_results": {"notes": ["The relaxed crystal is itself among the listed phases, one from Alexandria.", "No lower state came from starting with parallel or opposed spins."]}, "run_times": {"relaxation_and_ground_state": ["The learned potential PET-MAD, first guess at the structure, which DFT may not use (20 atoms): 9 s on 4 vCPUs (AMD EPYC).", "r²SCAN single point, 2 runs (20 atoms): 26 s (128 k-points, light settings) and 32 s (32 k-points, spin-polarised) on 4 vCPUs (Intel Xeon).", "r²SCAN single point, 13 runs (20 atoms): from 9 s to 63 s (both of those: 128 k-points, spin-polarised, light settings) on 16 vCPUs, summing to 5.7 min.", "r²SCAN relaxation (20 atoms, 128 k-points, 5 steps): 17 s on 16 vCPUs (Intel Xeon).", "r²SCAN single point with band energies (20 atoms, 144 k-points, bands at 96 k-points): 18 s on 16 vCPUs (Intel Xeon).", "Together these used 1.8 vCPU-hours."]}}